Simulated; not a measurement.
{"fragment": "CH3C(C)CH", "formula": "C4H4", "face": "Mo₅Si₃(110)", "about": "Part of a network of reactions for the thermal atomic layer deposition of Mo5Si3 on itself. The slab was cut from the crystal at rev-vdW-DF2's lattice (a = 9.661, c = 4.905 Å), and is 6.8 Å thick, with its lowest 39% of atoms held and Si outermost. In rev-vdW-DF2 it had the lowest surface energy of 18 endings of 3 low-index faces that aren't polar, each in its smallest cell, at chemical potentials midway between those of the film's equilibria with its two neighbouring solids. In rev-vdW-DF2's tests of this slab with Cl, CO and an adatom, a finer k-mesh than the energies' moved an energy of adsorption by up to 0.01 eV (0.7%), a wider cell (where the site was the same) by 0.010 eV (0.5%), and more held layers by 0.11 eV (5.8%), where the percentages are of those energies' mean size.", "method": "Plane-wave PAW DFT. rev-vdW-DF2 made the structures and vibrations, from starts that learned potentials proposed, and r²SCAN+rVV10, optB88-vdW and RPBE are single points on those structures. optB88-vdW is close kin to rev-vdW-DF2, so their agreement shows little, and RPBE has no dispersion, so it binds large fragments too weakly. A star marks what is adsorbed. Each fragment is alone in its cell on a clean face, where a film that grows is crowded and rough. Energies are electronic, with no zero-point energy unless they say so. The slab is Mo30Si24, with its lowest 21 atoms held, in a cell of 1.01 nm² by 22.5 Å, with a dipole correction. Its k-mesh is 2×2 shifted for structures and 3×3 for energies, which are extrapolated from a Gaussian smearing of 0.2 eV. Each energy had a search for lower electronic states. rev-vdW-DF2's also tested for a magnet, and the other methods have spin only where it found one. Free molecules and solids were relaxed in rev-vdW-DF2 too, in cells and meshes of their own, and each method has one cutoff for them and the slab. Atoms count as bonded within 1.22 times the sum of their covalent radii plus 0.1 Å, and hollows of different stacking aren't told apart. Wavenumbers are with the slab held still, so by the reduced mass the stretch of a bond to one of its atoms is too low, by up to about half where that atom is much the lighter.", "search": "The learned potential PET-MAD relaxed 112 starts, which were made by docking it at random sites. It then tried 64 changes to the lowest. Another learned potential relaxed 144 more starts. DFT relaxed 5 of the proposed structures.", "known_errors": ["Against 9 binding energies of H, O and small molecules on Ru, Rh and Ir, derived from measurements, the mean absolute error was 0.33 eV (29% of the mean size) in rev-vdW-DF2, 0.49 (43%) in r²SCAN+rVV10, 0.33 (29%) in optB88-vdW and 0.29 (25%) in RPBE. In rev-vdW-DF2, all of them were too strong. RPBE's error is mostly that of NH₃ and two alkanes, which it binds too weakly or not at all. In rev-vdW-DF2, 7 differences between them of over 0.2 eV (0.61 on average) were 25% off, and 100% had the right sign. So rev-vdW-DF2 missed our pass mark (0.2 eV and 25%, with differences under 50% off and 85% right in sign). Trends between faces are barely tested. No measured case had a halogen, a precursor or a large ligand, or was on Mo or a compound.", "A random 75 early fragments were searched again, about three times as hard and from another seed. In rev-vdW-DF2 that found a state over 0.1 eV lower (3% of a mean formation energy) in 6 of them, by at most 0.8 eV. The larger ones among them had had about 50 to 65 starts on PET-MAD, where later ones have 112."], "first_starts_that_became_something_else_on_PET-MAD": {"cyclo[C(CH3)CCH]*": 17}, "formation_energy_eV": {"reaction": "4 CH4(g) → CH3C(C)CH* + 6 H2(g)", "rev-vdW-DF2": 4.01, "r²SCAN+rVV10": 4.49, "optB88-vdW": 4.04, "RPBE": 5.34, "range": "1.33 eV, 30% of their mean size (0.48 eV without RPBE)", "signs": "agree"}, "in_rev-vdW-DF2": {"bonded": "C to 2 Mo and 1 Si; C to 1 Mo; C to 1 Mo and 1 Si", "bonds_to_the_slab_Å": {"C1–Si(s)": [1.87], "C1–Mo(s)": [2.11, 2.18], "C2–Mo(s)": [2.38], "C3–Si(s)": [1.88], "C3–Mo(s)": [2.43]}, "own_bonds_Å": {"C1–C2": 1.43, "C2–C3": 1.42, "C3–H4": 1.1, "C2–C5": 1.51, "C5–H6": 1.1, "C5–H7": 1.1, "C5–H8": 1.1}, "bader_charge_e": -1.94, "bader_charges_e": {"C1": -1.18, "C2": -0.04, "C3": -0.83, "H4": 0.04, "C5": 0.03, "H6": 0.02, "H7": 0.02, "H8": 0.01}, "work_function_eV": {"clean": 4.92, "with_it": 4.38}, "d_band_centre_of_the_bonded_atoms_when_clean_eV": -0.32, "largest_move_of_a_slab_atom_Å": 0.18, "wavenumbers_cm-1": "77 113 208 257 330 368 446 541 586 661 829 907 996 1001 1132 1284 1312 1347 1421 1428 2927 2981 2995 3025", "poses_and_their_eV_above_it_on_the_structures_mesh": [["C to 1 Mo and 2 Si; C to 1 Mo; C to 2 Mo and 1 Si", -0.01], ["C to 2 Mo and 1 Si; C to 1 Mo; C to 1 Mo and 1 Si", 0.0], ["C to 2 Mo and 1 Si (×2); C to 2 Mo", 0.01], ["C to 1 Mo and 2 Si; C to 2 Mo", 0.41], ["C to 2 Mo; C to 2 Si", 0.72]], "structure_Å": "C1 0.00 0.00 0.28; C2 0.93 0.27 1.34; C3 1.83 1.37 1.30; H4 2.58 1.33 2.11; C5 1.08 -0.74 2.45; H6 0.42 -0.44 3.29; H7 0.77 -1.74 2.12; H8 2.11 -0.78 2.83; Si(s) -1.07 1.06 -0.84; Mo(s) 1.83 0.28 -0.87; Mo(s) -0.21 -1.71 -0.93; Si(s) 2.11 2.71 0.02"}, "run_times": ["a search for a fragment's poses with the learned potential PET-MAD (62 atoms): 532 s on 16 vCPUs (Intel Xeon).", "relaxations with a learned potential, and not DFT (62 atoms): 28 s on one shared H100.", "rev-vdW-DF2 relaxation of a slab, 6 runs (54 to 62 atoms): 20 to 152 s each on 16 vCPUs (AMD EPYC).", "rev-vdW-DF2 single point on a slab, with a search for lower electronic states, 4 runs (54 to 62 atoms): 14 to 483 s each on 16 vCPUs (AMD EPYC, Intel Xeon).", "r²SCAN+rVV10 single point on a slab, with a search for lower electronic states, 2 runs (54 to 62 atoms): 81 to 105 s each on 16 vCPUs (AMD EPYC, Intel Xeon).", "optB88-vdW single point on a slab, with a search for lower electronic states, 2 runs (54 to 62 atoms): 19 to 32 s each on 16 vCPUs (AMD EPYC).", "RPBE single point on a slab, with a search for lower electronic states, 2 runs (54 to 62 atoms): 16 to 41 s each on 16 vCPUs (AMD EPYC, Intel Xeon).", "rev-vdW-DF2 force constants of an adsorbate by finite differences in the DFT code, 2 runs (62 atoms): 256 to 294 s each on 16 vCPUs (AMD EPYC, Intel Xeon)."]}